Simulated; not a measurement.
{"fragment": "AlBr", "formula": "AlBr", "face": "D0₂₃-ZrAl₃(110)", "about": "Part of a network of reactions for the thermal atomic layer deposition of ZrAl3 on itself. The slab was cut from the crystal at rev-vdW-DF2's lattice (a = 4.007, c = 17.296 Å), and is 8.6 Å thick, with its lowest 57% of atoms held and Al outermost. In rev-vdW-DF2 it had the lowest surface energy of 26 endings of 5 low-index faces that aren't polar, each in its smallest cell, at chemical potentials midway between those of the film's equilibria with its two neighbouring solids. In rev-vdW-DF2's tests of this slab with Cl, CO and an adatom, a finer k-mesh than the energies' moved an energy of adsorption by up to 0.03 eV (1.9%), a wider cell (where the site was the same) by 0.01 eV (0.7%), and more held layers by 0.05 eV (3.6%), where the percentages are of those energies' mean size. The film is taken to be this form of the crystal, though it may grow in another, or be amorphous.", "method": "Plane-wave PAW DFT. rev-vdW-DF2 made the structures and vibrations, from starts that learned potentials proposed, and r²SCAN+rVV10, optB88-vdW and RPBE are single points on those structures. optB88-vdW is close kin to rev-vdW-DF2, so their agreement shows little, and RPBE has no dispersion, so it binds large fragments too weakly. A star marks what is adsorbed. Each fragment is alone in its cell on a clean face, where a film that grows is crowded and rough. Energies are electronic, with no zero-point energy unless they say so. The slab is Al66Zr18, with its lowest 48 atoms held, in a cell of 1.47 nm² by 25 Å, with a dipole correction. Its k-mesh is 2×2 shifted for structures and 3×3 shifted for energies, which are extrapolated from a Gaussian smearing of 0.2 eV. Each energy had a search for lower electronic states. rev-vdW-DF2's also tested for a magnet, and the other methods have spin only where it found one. Free molecules and solids were relaxed in rev-vdW-DF2 too, in cells and meshes of their own, and each method has one cutoff for them and the slab. Atoms count as bonded within 1.22 times the sum of their covalent radii plus 0.1 Å, and hollows of different stacking aren't told apart. Wavenumbers are with the slab held still, so by the reduced mass the stretch of a bond to one of its atoms is too low, by up to about half where that atom is much the lighter.", "search": "The learned potential PET-MAD relaxed 40 starts, which were made by docking it at random sites. It then tried 16 changes to the lowest. Another learned potential relaxed 48 more starts. DFT relaxed 4 of the proposed structures.", "known_errors": ["Against 9 binding energies of H, O and small molecules on Ru, Rh and Ir, derived from measurements, the mean absolute error was 0.33 eV (29% of the mean size) in rev-vdW-DF2, 0.49 (43%) in r²SCAN+rVV10, 0.33 (29%) in optB88-vdW and 0.29 (25%) in RPBE. In rev-vdW-DF2, all of them were too strong. RPBE's error is mostly that of NH₃ and two alkanes, which it binds too weakly or not at all. In rev-vdW-DF2, 7 differences between them of over 0.2 eV (0.61 on average) were 25% off, and 100% had the right sign. So rev-vdW-DF2 missed our pass mark (0.2 eV and 25%, with differences under 50% off and 85% right in sign). Trends between faces are barely tested. No measured case had a halogen, a precursor or a large ligand, or was on Mo or a compound.", "In all 26 whole reactions that were checked against tabulated enthalpies (of metal halides, carbonyls and RuO₄), all four methods put the way from the gaseous precursor to the film too far uphill, by a mean 1.6 to 1.9 eV a molecule (47% to 57% of the mean size). Their spread doesn't show this error, and how it's shared among the steps is unknown.", "A random 75 early fragments were searched again, about three times as hard and from another seed. In rev-vdW-DF2 that found a state over 0.1 eV lower (3% of a mean formation energy) in 6 of them, by at most 0.8 eV. The larger ones among them had had about 50 to 65 starts on PET-MAD, where later ones have 112."], "first_starts_that_became_something_else_on_PET-MAD": {"Al* + Br*": 2}, "adsorption_energy_eV": {"reaction": "AlBr(g) → AlBr*", "rev-vdW-DF2": -1.92, "r²SCAN+rVV10": -2.38, "optB88-vdW": -1.82, "RPBE": -1.64, "range": "0.74 eV, 38% of their mean size (0.56 eV without RPBE)", "signs": "agree"}, "formation_energy_eV": {"reaction": "Al(solid) + HBr(g) → AlBr* + 0.5 H2(g)", "rev-vdW-DF2": -1.54, "r²SCAN+rVV10": -1.63, "optB88-vdW": -1.63, "RPBE": -1.33, "range": "0.30 eV, 20% of their mean size (0.09 eV without RPBE)", "signs": "agree"}, "desorption": {"about": "Whole, by detailed balance with an ideal gas, assuming that every collision sticks with no barrier, on 15 sites a nm². It may react sooner. The adsorbate's atoms vibrate harmonically on a rigid slab, with imaginary modes and those under 50 cm⁻¹ raised to that, which understates the entropy of what is loosely bound.", "°C": [200, 300, 400], "rev-vdW-DF2_zero_point_change_on_adsorbing_eV": 0.04, "free_energy_of_adsorption_at_10_Pa_eV": {"rev-vdW-DF2": [-0.72, -0.48, -0.25], "r²SCAN+rVV10": [-1.19, -0.95, -0.72], "optB88-vdW": [-0.63, -0.39, -0.16], "RPBE": [-0.45, -0.21, 0.02]}, "log10_rate_constant_per_s": {"rev-vdW-DF2": [-3.8, -0.4, 1.9], "r²SCAN+rVV10": [-8.8, -4.5, -1.5], "optB88-vdW": [-2.8, 0.4, 2.6], "RPBE": [-0.9, 2.0, 4.0], "range": [7.9, 6.5, 5.5], "range_without_RPBE": [6.0, 4.9, 4.1]}}, "in_rev-vdW-DF2": {"bonded": "Al to 5 Al", "bonds_to_the_slab_Å": {"Al1–Al(s)": [2.55, 2.66, 2.66, 3.04, 3.06]}, "own_bonds_Å": {"Al1–Br2": 2.31}, "bader_charge_e": -0.21, "bader_charges_e": {"Al1": 0.57, "Br2": -0.78}, "work_function_eV": {"clean": 4.21, "with_it": 4.52}, "largest_move_of_a_slab_atom_Å": 0.49, "wavenumbers_cm-1": "24 27 106 109 189 416", "poses_and_their_eV_above_it_on_the_structures_mesh": [["Al to 4 Al and 1 Zr", 0.0], ["Al to 5 Al", 0.0]], "structure_Å": "Al1 0.00 0.00 0.95; Br2 0.70 -0.68 3.04; Al(s) 0.19 -0.20 -1.59; Al(s) -2.48 0.40 0.07; Al(s) -0.45 2.47 0.07; Al(s) 0.72 -2.71 -0.26; Al(s) 2.71 -0.69 -0.26"}, "doubts": ["Some of these results are doubtful; see the notes after them."], "notes_on_the_results": {"doubts": ["In DFT 1 of its 4 starts didn't stay whole, and the lowest of those became Al* + Br*, so this minimum may be a high and short-lived one, whose energy is no guide to how strongly the face binds it."]}, "run_times": ["a search for a fragment's poses with the learned potential PET-MAD (86 atoms): 219 s on 16 vCPUs (Intel Xeon).", "relaxations with a learned potential, and not DFT (86 atoms): 6 s on one shared H100.", "rev-vdW-DF2 relaxation of a slab, 5 runs (84 to 86 atoms): 34 to 226 s each on 16 vCPUs (AMD EPYC, Intel Xeon).", "rev-vdW-DF2 single point on a slab, with a search for lower electronic states, 4 runs (84 to 86 atoms): 63 to 401 s each on 16 vCPUs (AMD EPYC, Intel Xeon).", "r²SCAN+rVV10 single point on a slab, with a search for lower electronic states, 2 runs (84 to 86 atoms): 99 to 305 s each on 16 vCPUs (AMD EPYC, Intel Xeon).", "optB88-vdW single point on a slab, with a search for lower electronic states, 2 runs (84 to 86 atoms): 56 to 69 s each on 16 vCPUs (AMD EPYC, Intel Xeon).", "RPBE single point on a slab, with a search for lower electronic states, 2 runs (84 to 86 atoms): 28 to 31 s each on 16 vCPUs (AMD EPYC).", "rev-vdW-DF2 force constants of an adsorbate by finite differences in the DFT code (86 atoms): 159 s on 16 vCPUs (AMD EPYC)."]}